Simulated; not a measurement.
{"formula": "EuCdGeSe4", "space_group": "Ama2", "property": "relaxed structure and ground state", "method": {"name": "r²SCAN0", "program": "our DFT code", "in_general": "The crystal is relaxed with density functional theory in our DFT code, a plane-wave PAW code, using r²SCAN0, a hybrid of r²SCAN with a quarter of exact exchange, with spin. DFT starts from a learned potential's guess (PET-MAD or PET-OMat) where that lies near the starting structure, and from the starting structure too where the guess goes far. A few collinear magnetic orders are tried wherever a moment survives, and the relaxation keeps the starting symmetry unless such an order lowers it. All this is at 0 K, for perfectly ordered crystals, without zero-point energy, spin–orbit coupling, a Hubbard U or long-range dispersion forces. Here r²SCAN relaxes each crystal first and searches its magnetic orders. r²SCAN0 then relaxes it again on a coarser k-mesh, and its energy is corrected to the usual mesh by the change that r²SCAN shows between the two. In HSE06, where we tested it, that leaves an error of about 2 meV per atom in an insulator, and up to 20 in a metal. Where both functionals give a crystal no moments and a gap of over 0.15 eV, and r²SCAN shows that the coarser mesh displaces its structure, that is corrected in the same way.", "caveats": ["With divalent europium a hybrid's gap can depend on the code. In HSE06, on the same structures of 18 such crystals, VASP's gap was 6 to about 75% narrower than that of our DFT code, with a median of 13%. The difference was mostly about 0.2 eV, so it matters most in narrow gaps. Our DFT code is probably nearer to HSE06's own result, since its all-electron and PAW gaps agreed within 3% in three such crystals, though no independent code has confirmed that."]}, "notes": ["Eu's 4f electrons are in the valence. Functionals often place such levels poorly, and we haven't tested r²SCAN0 on them."], "values": {"volume_Å3_per_atom": 27.77, "density_g_per_cm3": 5.58, "formation_energy_eV_per_atom": -1.124, "band_gap_eV": 2.9, "least_direct_gap_eV": 2.9, "magnetic_order": "antiferromagnetic", "net_spin_moment_μB_per_formula_unit": 0.0, "largest_atomic_spin_moment_μB": 6.96}, "structure": {"cell": {"a": 10.838, "b": 10.713, "c": 6.697}, "sites": [["Eu", "4a", 0, 0, 0], ["Cd", "4b", 0.25, 0.1633, 0.438], ["Ge", "4b", 0.25, 0.2801, 0.9892], ["Se", "4b", 0.25, 0.0914, 0.8053], ["Se", "4b", 0.25, 0.4356, 0.7484], ["Se", "8c", 0.0773, 0.2682, 0.2022]], "relaxed_in": "r²SCAN0", "starting_structure": "a measured one from the Crystallography Open Database", "before_relaxation": {"space_group": "Ama2", "cell": {"a": 10.752, "b": 10.627, "c": 6.674}, "sites": [["Eu", "4a", 0, 0, 0], ["Cd", "4b", 0.25, 0.1682, 0.4393], ["Ge", "4b", 0.25, 0.2798, 0.9868], ["Se", "4b", 0.25, 0.0885, 0.8016], ["Se", "4b", 0.25, 0.4365, 0.7431], ["Se", "8c", 0.0749, 0.2696, 0.2008]]}}, "measured": ["The calculation began from the structure of COD 7701945 (Xing et al., Dalton Transactions, 2019, doi:10.1039/C9DT03755A)."], "notes_on_the_results": {"notes": ["Relaxed EuCdGeSe₄: space group Ama2, 14 atoms in the primitive cell, 27.77 Å³ per atom, 5.58 g/cm³", "Neighbours: Eu has 8 Se at 3.16 to 3.29 Å. Cd has 4 Se (1 at 2.58, 2 at 2.69 and 1 at 2.75 Å) [CdSe₄, with angles of 88, 96, 100 and 133°]. Ge has 4 Se (1 at 2.32, 2 at 2.36 and 1 at 2.37 Å) [GeSe₄ tetrahedron, angles 105 to 117°]. Se1 has 1 Ge at 2.37 Å, 1 Cd at 2.58 Å (Ge–Se–Cd 104°) and 2 Eu at 3.16 Å. Se2 has 1 Ge at 2.32 Å, 1 Cd at 2.75 Å (Ge–Se–Cd 108°) and 2 Eu at 3.25 Å. Se3 has 1 Ge at 2.36 Å, 1 Cd at 2.69 Å (Ge–Se–Cd 80°) and 2 Eu at 3.28 and 3.29 Å. The shortest Cd–Ge distance is 3.26 Å.", "Formation energy: −1.124 eV per atom, from distorted bcc Eu (space group Cmme, antiferromagnetic in the lowest state that our search found in r²SCAN0), hcp Cd (space group P6_3/mmc), Ge (space group Fd-3m) and trigonal Se (space group P3_121).", "Magnetism: antiferromagnetic, with no net moment. Spins are opposed in half of the Eu–Eu pairs at 5.42 Å and in all at 6.32 Å. The spins form (120) layers 2.4 Å apart, two up and two down. The pairs that Se bridges at over 140° are Eu–Se–Eu at 6.32 Å (148°), all opposed. The moments within atomic spheres, whose radii are about 0.4 of each atom's shortest bond and so grow with it, are Eu ±6.96 μB. r²SCAN searched the magnetic orders from nine collinear starts, and its best with opposed spins was then relaxed in r²SCAN0, as were parallel spins. In r²SCAN0 it lies 0.7 meV per Eu below them, which is too little to rank them. In r²SCAN itself, the best order with opposed spins lies 1.8 meV per Eu below parallel spins.", "r²SCAN had relaxed the crystal to 27.53 Å³ per atom.", "Band gap (r²SCAN0): 2.90 eV, direct. That is in the zone of the magnetic cell, which is twice as large as the crystal's primitive cell and folds its bands. On this structure r²SCAN's gap is 0.27 eV, and direct."]}, "run_times": {"this_calculation": ["The learned potential PET-OMat, first guess at the structure, which DFT may not use (14 atoms): 11 s on 4 vCPUs (AMD EPYC).", "Our DFT code, r²SCAN single point, 7 runs (spin-polarised): from 18 s (14 atoms, 32 k-points, light settings) to 55 s (28 atoms, 2×2×2 k-mesh) on 4 vCPUs, summing to 3.7 min.", "Our DFT code, r²SCAN single point, 12 runs (spin-polarised): from 11 s (28 atoms, 16 k-points, light settings) to 71 s (28 atoms, 48 k-points) on 16 vCPUs, summing to 5.8 min.", "Our DFT code, r²SCAN relaxation (14 atoms, 108 k-points, spin-polarised, 5 steps): 32 s on 16 vCPUs (AMD EPYC).", "Our DFT code, r²SCAN0 single point, 2 runs (28 atoms, spin-polarised): 91 s (9 k-points) and 3.2 min (2×2×2 k-mesh) on 32 vCPUs (Intel Xeon).", "Our DFT code, r²SCAN0 single point (14 atoms, 16 k-points, spin-polarised): 83 s on 16 vCPUs (AMD EPYC).", "Our DFT code, PBEsol+U single point, 2 runs (spin-polarised): 11 s (14 atoms, 12 k-points) and 25 s (28 atoms, 9 k-points) on 4 vCPUs (AMD EPYC).", "Our DFT code, r²SCAN0 single point (28 atoms, 2×2×2 k-mesh, spin-polarised): 9.7 min on 32 vCPUs (Intel Xeon).", "Our DFT code, r²SCAN0 single point (14 atoms, 16 k-points, spin-polarised): 3.0 min on 16 vCPUs (AMD EPYC).", "Our DFT code, r²SCAN0 relaxation (28 atoms, 2×2×2 k-mesh, spin-polarised, 5 steps): 3.8 min on 32 vCPUs (Intel Xeon).", "Our DFT code, r²SCAN0 relaxation (14 atoms, 16 k-points, spin-polarised, 5 steps): 4.0 min on 16 vCPUs (AMD EPYC).", "Our DFT code, r²SCAN single point with band energies, 2 runs (28 atoms, 48 k-points, spin-polarised): 55 s (bands at 5 k-points) and 4.8 min (bands at 71 k-points) on 16 vCPUs.", "Our DFT code, r²SCAN0 single point with band energies (28 atoms, 9 k-points, bands at 1 k-point, spin-polarised): 2.0 min on 32 vCPUs (Intel Xeon).", "Together these used 16 vCPU-hours."]}}